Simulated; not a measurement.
{"formula": "Sc5Pd2Pt5", "space_group": "C2/m", "property": "optical response and colour of a metal", "method": {"name": "r²SCAN", "program": "dft", "known_error": "In our tests on 21 metals, its reflectance near 633 nm missed the measured one by 4 percentage points in the median, but by 19 to 28 in copper, TiN and AuAl₂, and in an earlier test by 38 in VN."}, "notes": ["The spectrum is that of independent particles, without local fields or spin–orbit coupling. The free electrons' damping isn't calculated, but taken as 0.1 eV. The transitions between bands are smeared by 0.1 eV, and their lifetimes, which would smooth peaks and dips, are left out.", "A reflectance is a flat surface's at normal incidence, and the colour is that of its mirror reflection in daylight. They and ε are means over polarisations. The film is free-standing and has that mean ε, and the sunlight is AM1.5G. The sphere is far smaller than the wavelength, and a value for a range is a mean over photon energy. The dip is the lowest clear local minimum from 390 to 750 nm, and its place is only rough.", "The lowest plasmon is taken as the first energy at which ε₁ rises through zero with an ε₂ under 2, or under 5 if that zero is sharp. The strongest peak of energy loss can lie far higher. Over 8 eV ε₁ often grazes zero, so the plasmon can be many eV wide, and another zero could have counted. Its energy hasn't been tested against measurement."], "values": {"unscreened_plasma_energy_of_free_electrons_eV": 3.82, "least_unscreened_plasma_energy_over_polarisations_eV": 3.38, "polarisation_of_plasmon_and_onset": "in the direction in which the crystal conducts best", "lowest_plasmon_eV": 11.53, "interband_onset_eV": null, "reflectance_percent": {"450 nm": 37, "550 nm": 50, "633 nm": 58, "650 nm": 59}, "permittivity_at_633_nm": {"ε1": -6.0, "ε2": 14}, "dip_in_reflectance": {"wavelength_nm": 410, "reflectance_percent": 34}, "interband_ε2": {"0.5 eV": 123, "0.75 eV": 60, "1 eV": 33, "1.25 eV": 22, "1.5 eV": 18, "2 eV": 13, "3 eV": 8.3, "5 eV": 13}, "plasmonic_quality_−ε1/ε2_at_633_nm": 0.44, "colour_CIELAB": {"L*": 76, "a*": 3, "b*": 15, "C*": 15}, "sunlight_absorbed_by_an_opaque_piece_percent": 39, "daylight_through_a_10_nm_film_percent": 38, "width_of_hyperbolic_range_eV": 0.0, "absorption_of_a_small_sphere_in_water_um2_per_um3": {"400 to 700 nm": 23, "700 to 1350 nm": 5.6}, "mean_interband_ε2_from_800_to_2500_nm": 44}, "structure": {"cell": {"a": 8.04, "b": 4.603, "c": 11.246, "beta": 87.91}, "sites": [["Sc", "2a", 0, 0, 0], ["Sc", "4i", 0.3433, 0, 0.8374], ["Sc", "4i", 0.3053, 0, 0.3639], ["Pd", "4i", -0.0193, 0, 0.2492], ["Pt", "2c", 0, 0, 0.5], ["Pt", "4i", 0.3695, 0, 0.6076], ["Pt", "4i", 0.3266, 0, 0.0951]], "relaxed_in": "r²SCAN", "starting_structure": "a calculated one from the Alexandria database"}, "ground_state": {"method": "r²SCAN", "program": "dft", "energy_above_hull_meV_per_atom": 71, "magnetic_order": "none"}, "notes_on_the_results": {"notes": ["The free electrons' plasma energy is 3.82 eV (4.2 along b, 3.9 at 18° from a and 3.4 at 20° from c). The plasmon is given for light polarised in the direction in which the crystal conducts best. That polarisation's ε₁ first rises through zero at 2.61 eV, but with an ε₂ of 8.0 that is too damped to count as a plasmon. The lowest zero that is sharp, or has little loss, is the plasmon at 11.53 eV.", "Up to 8 eV, the mean ε₂ of the transitions between bands has a local peak of 13 at 4.6 eV. For light polarised in the direction in which the crystal conducts best, the ε₂ of the transitions between bands is already over 1 at 0.3 eV, the lowest energy that is looked at, so no onset is given. A clear window, in which it stays under 1 just above the plasmon, is looked for only where the plasmon lies under 5 eV.", "At 633 nm, depending on the polarisation, the reflectance runs from 57 to 61%, a contrast of 4 points.", "Between 0.5 and 5 eV, a small sphere of it in water absorbs with its most prominent peak at 2.55 eV, where its cross-section for each volume is 27 μm² per μm³ and ε is −0.63 + 8.1i for the polarisation that absorbs most. By 5 eV that cross-section has risen further, to 41. The sphere's plasmon needs ε₁ near −3.5 and a small ε₂.", "From 4.61 eV to 4.91 eV, ε₁ is negative for one polarisation and positive for another, and that is the widest of several such stretches. But to count as hyperbolic it has to be larger in size than ε₂ in both, and no such range is 0.05 eV wide. Within that stretch it comes nearest at 4.79 eV, where ε is −0.87 + 12i at 28° from c and 1.0 + 14i at 26° from a."]}, "run_times": {"this_property": ["r²SCAN single point with independent-particle optics (12 atoms, 288 k-points, 144-point k-mesh for the optics, 214 bands, k·p interpolation between the k-points): 59 s on 16 vCPUs (AMD EPYC)."]}}